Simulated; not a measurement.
{"formula": "SrRuSn3", "space_group": "I4mm", "property": "orbital make-up of the electronic states", "method": {"name": "r²SCAN, with Löwdin's projections of the states", "program": "our DFT code", "known_error": "In our tests on 61 crystals, our DFT code and VASP agreed within 0.05 eV on a centre and 1 point on a share nine times in ten, but another choice of orbitals often changes a share by 10 to 60% of itself, and typically moves a centre by 0.1 eV, or by 0.3 for an early metal's d and 0.7 for a metal's p."}, "notes": ["Our DFT code projects the states on free atoms' orbitals, made orthogonal by Löwdin's method, and our own script averages over energy, so counts and shares are approximate.", "A shell's centre is the mean energy of the middle 80% of its filled states, over all its element's atoms, and its marks are the means around their 10% and 90% points. Its count includes its share of the bonds, so a formally empty shell has one too.", "Energies are from the Fermi level, and states are counted down to −12 eV, or −17 for Sn 5s and Sn 5p. A shell may have gaps between its marks, so its centre is a mean and needn't be a level. Weight in a distant band can pull a mark far out, and the centre too.", "Densities of states are of both spins, and are converged to about 5%, except beside narrow peaks and in dips. Those at the Fermi level are averaged over about 0.1 eV, so beside a steep edge they take in its tail.", "The rest of the states lies in shells that aren't named, such as most elements' outer s, or in no orbital, as between the atoms. Most metals' empty p shells aren't projected on, so their neighbours' counts and shares take in part of that weight.", "The empty d shell of Sr is projected on for the shares, and not for the counts.", "The d shell of Sr is wide enough to take in part of the neighbours' states, so its weight at the Fermi level can be too high.", "These states are calculated without spin–orbit coupling, which would split Sn 5p."], "values": {"filled_shells": {"Ru 4d": {"electrons_per_atom": 7.7, "centre_eV": -1.91, "lower_mark_eV": -3.8, "upper_mark_eV": -0.5}, "Sn 5s": {"electrons_per_atom": 1.5, "centre_eV": -7.19, "lower_mark_eV": -9.5, "upper_mark_eV": -3.3}, "Sn 5p": {"electrons_per_atom": 2.7, "centre_eV": -2.61, "lower_mark_eV": -6.5, "upper_mark_eV": -0.5}}, "states_at_the_fermi_level_per_eV_per_atom": 0.76, "mean_states_per_eV_per_atom_in_ranges_from_the_fermi_level": {"−1.5 to 0 eV": 0.81, "−0.3 to 0 eV": 0.72, "0 to 0.3 eV": 0.53, "0 to 1.5 eV": 0.38}, "shares_at_the_fermi_level_percent": {"Sn 5p": 41, "Ru 4d": 31, "Sr 4d": 16, "Sn 5s": 7, "the rest": 5}, "states_at_the_fermi_level_per_eV_per_atom_of_its_element": {"Sr 4d": 0.6, "Ru 4d": 1.16, "Sn 5s": 0.093, "Sn 5p": 0.52}}, "structure": {"cell": {"a": 4.833, "c": 11.097}, "sites": [["Sr", "2a", 0, 0, 0], ["Ru", "2a", 0, 0, 0.3418], ["Sn", "2a", 0, 0, 0.5694], ["Sn", "4b", 0, 0.5, 0.2511]], "relaxed_in": "r²SCAN", "starting_structure": "a calculated one from the Alexandria database"}, "ground_state": {"method": "r²SCAN", "program": "our DFT code", "energy_above_hull_meV_per_atom": 50, "magnetic_order": "none"}, "notes_on_the_results": {"notes": ["Within 1.5 eV of the Fermi level the density of states, per eV and atom and averaged over about 0.1 eV, is highest (1.27) at −1.45 eV. It stays above half of that from −1.93 to −0.93 eV, which reaches beyond those 1.5 eV. Within 1.5 eV of the Fermi level it is lowest (0.28) at +1.00 eV.", "The remaining notes are on the crystal's structure and ground state.", "Another structure of this formula, one built by analogy with a form of PrRuSn₃, in space group Pm-3n, lies 50 meV per atom below the crystal."]}, "run_times": {"this_property": ["Our DFT code, r²SCAN single point with density of states, 2 runs (5 atoms, 8×8×8 k-mesh, 15×15×15 k-mesh for the density of states): 1.9 to 2.6 min each on 4 vCPUs (Intel Xeon).", "Of these, the runs added for the analysis of the shells (methods run: r²SCAN) used 10 vCPU-minutes.", "Of these, the runs added for the analysis of the Fermi level (methods run: r²SCAN) used 7.5 vCPU-minutes.", "A calculation may also rest on runs that weren't added for it."]}}